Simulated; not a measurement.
{"film": "Ni", "face": "Ni(111)", "precursor": "Ni(CO)4", "co_reactants": ["(CH3)2NNH2"], "about": "A calculated cycle of thermal atomic layer deposition (ALD), in growth on one face of the film itself, so it says nothing of nucleation on another material. Its values are calculated, and use a measurement only where they say so. The precursor and the process may never have been tried, and volatility wasn't calculated. * marks an adsorbed species, (g) a gas and (s) a solid. Formulas show which atoms are joined, and no multiple bonds.", "caveat": "In rev-vdW-DF2's tests of this slab with Cl, CO and an adatom, a finer k-mesh than the energies' moved an energy of adsorption by up to 0.01 eV (0.8%), a wider cell (where the site was the same) by 0.007 eV (0.4%), and more held layers by 0.01 eV (0.6%), where the percentages are of those energies' mean size. r²SCAN+rVV10 makes the clean slab a stronger magnet than rev-vdW-DF2 does (0.81 μB an atom against 0.65), and can stand apart on it: counted from CH₄ and H₂, it puts a C atom 0.48 eV higher, against at most 0.13 on the pure metals without spin.", "series": ["Thermal ALD on Ni(111) with (CH3)2NNH2, in which the metal's precursor changes", "Thermal ALD on Ni(111) from Ni(CO)4, in which the co-reactant changes", "Thermal ALD from Ni(CO)4 and (CH3)2NNH2, in which the film or its face changes"], "conditions": "Ni(CO)4 at 10 Pa for 2 s, then (CH3)2NNH2 at 100 Pa for 10 s, each followed by 5 s in vacuum.", "method": {"slab": "The slab was cut from the crystal at rev-vdW-DF2's lattice (a = 3.497 Å), and is 6.1 Å thick, with its lowest 50% of atoms held. It's a magnet in rev-vdW-DF2, with up to 0.7 μB on an atom, and the learned potentials that proposed its structures take no spin.", "dft": "Plane-wave PAW DFT in our DFT code. Each adsorbed fragment and each step was calculated alone on a slab about 11 to 14 Å wide. Learned potentials proposed poses and paths, and rev-vdW-DF2 gave the structures and the adsorbates' harmonic vibrations. r²SCAN+rVV10, optB88-vdW and RPBE are single points on those. optB88-vdW is close kin to rev-vdW-DF2, so their agreement shows little. RPBE has no dispersion, and can leave a molecule unbound on those structures, which acts as a false barrier to its landing, so its kinetics means little for bulky precursors.", "network": "The steps were listed by rule: the loss of each ligand, the scissions of small fragments, chosen transfers of H and of ligands, and the ways to volatile products. A step outside that list may be faster. A metal complex or silane that any of our cycles doses is taken only in the pose in which it lands, even where a step makes it on the face. Some have a form that is lower by 0.2 to about 2 eV, so such a step can be far too slow. A larger ligand breaks down only by the one or two routes that a rough search with the learned potential PET-MAD found easiest, and takes H in one order. That choice matters: for one Ru precursor, adding other cycles' carbon fragments cut the growth 7 to 600 times, and the precursor's own deposition thousands of times.", "rates": "Harmonic transition-state theory, on the adsorbates' own modes less a saddle's lowest, with those under 50 cm⁻¹ raised to that, and ideal gases with their full entropy. There's no tunnelling, and equivalent paths count once. Diffusion and a molecule's landing in its adsorbed state are assumed to have no barrier. An atom joins or leaves a solid, with no barrier, as a bare adatom. On a flat face a lone one usually lies well above the solid, so the last ligand may leave more easily at a real step or island. A metal atom can also do so with one of the face's O, as at a kink, and in a further run with one halogen. Either can give etching, which may or may not be real. Where DFT's layers of a compound film's own elements, or of Al or Zn, gather into islands, atoms also pass straight between those and the solids, which can speed etching as well as growth, though a step's values are a lone adatom's. Other atoms first have to leave theirs.", "simulation": "Our own mean-field rate equations, with 15 sites a nm² and nothing fitted to measurements, ran from the clean face for up to 100 cycles. Residues can go on building up for thousands, so even a growth that isn't marked as still changing may later fall, or stop. By-products never return, one with a metal, Si or B but no C or H leaves no faster than its vapour pressure in that functional allows (where it isn't also a reactant, and the calculated solids and 100 Pa of O2 can make it up; RPBE's is often many powers of ten above the others', and can give false etching), and the face keeps its structure. In a cycle, residues stay on top and block the face, and a solid that their chemical potentials favour is only noted. The precursor was also run by itself, on the steps that all its cycles on this face share, and once more with its metal's carbides, nitrides, oxides and phosphides free to grow and one atomic layer of the film within reach. Any carbon of its own can also become graphite, with no barrier, in a third such run, and in no other. In those three its own O, and its N except on a nitride, are crowded as its other fragments are. No other solid has a surface of its own, so the model can miss the growth of an oxide that ends a real window. The cycles ended sooner only where they repeated exactly, or were very slow to integrate. Any others are marked as still changing if their deposit varied by over 5% plus 0.005 atoms a nm² in the last 30, unless they swing. A swing's mean can depend on the time steps. Bare foreign adatoms that are under 1e-20 a site name no solid, unless the face also holds islands of them, or bare carbon chains.", "crowding": "A fragment's binding weakens as in DFT's layers of it, or of one with the same two or more atoms other than H, and steeply beyond the densest, which a small cell can make too sharp for a large ligand. Any other, and NH3, is raised by the layer's spreading pressure times its van der Waals footprint, and if it's volatile by at most its binding. Any attraction in DFT's layers is left out, unless single atoms gather into islands. A gas with a calculated vapour pressure counts as volatile above 1e-4 Pa, a sharp switch that can itself start or stop the growth. Only this cycle's own layers lend their curves, so another cycle on this face may crowd the same fragment differently. A molecule that may lie on top of the layer takes almost no room, so one that evaporates slowly can pile up past a layer. A metal complex's saddle is raised as its reactants are, and any other by the mean of its two sides. There are no hydrogen bonds between unlike species, so NH3 and H2O are hindered too much. In 5678 of our rev-vdW-DF2 calculations of a fragment or a saddle in a layer of another, made after this rule was chosen, the mean rise was 0.52 eV, and 0.80 eV by this rule, whose mean error was 0.50 eV (77% of the rises' mean size). 40% of those layers were of O, CO, Cl or F, and 75% on pure metals. A full layer can jam, since a step's products need their whole size in it, which can give a false lack of growth. Growth can be very sensitive to those sizes: making one residue 7% smaller cut one cycle's a hundredfold, and giving fragments that differ only in H their own sizes, in place of one, moved some onsets by over 200 K, in several functionals alike. The model also assumes that H crowds only H, that bare metal atoms crowd only each other, that a co-reactant's own O, N, halogen, Si, B, Al or Zn species crowd only each other (but for O beside a halide or oxide precursor), and that all the rest crowd each other. In DFT's layers those groups do crowd each other. The assumption stands in for a real layer's defects and for reactions on top of it, so the groups' amounts can add up to more than a real face holds. One further run has a single group. Where a layer was calculated in two cells, and its lone fragment binds more strongly in the wider one than in the narrower, that gain is left out, as is any smaller repulsion."}, "checks_against_measurements": ["This model missed our pass mark against published processes (70% of each outcome right, and temperatures within 50 K, better than guessing their median and 75% in order). So did an earlier version, whose cases guided its changes. It ran at its own doses, on flat faces, and is fitted to no case, but wasn't built blind to any. Growth counted, self-limited or not, at any temperature that the paper tried, unless one foreign solid stayed favoured. The figures are rev-vdW-DF2's. Its new cases are too few for a pass. Of 6 processes that grew the metal, it grew it in 3, but all of those are just old cases with one more dose. In 6 that grew an oxide or a nitride, it grew no metal, but nothing else either. For 7 precursors, its temperatures of decomposition were a mean 219 K from the published ones (42% of the absolute temperature; +162 K with its sign), or 120 K (23%; +40 K) if their carbon can become graphite, against 85 K for guessing their median. Many of the published ones are only upper bounds, and one is disputed. On the old cases, which are no test of the changes, it grew the metal in 19 of the 24 that did (RPBE in 4, and rev-vdW-DF2 in 2 if every adsorbate crowds every other), and wrongly in 3 of the 11 that didn't. It was off by 78 K (16%; +58 K) in 18 lowest reported temperatures of growth, against 47 K for guessing, and by 267 K (50%; +255 K) in 8 of decomposition, or 126 K (24%; +37 K) with graphite, against 86 K. Temperatures outside 50 to 650 °C count as those ends, and without graphite 9 of the 15 precursors didn't decompose below 650 °C. Most of the processes that grew the metal burn the ligands of Ru, Rh or Ir, and none confirms the model's growth from a chloride, or of a silicide or an aluminide.", "The model also missed our pass mark on published processes for Co, Cu, Ni, Pt, W and four nitrides, with no silicide or aluminide among them. They were listed beforehand, but the model was then changed after runs on closely related cycles, and a few weren't calculated. In rev-vdW-DF2 it grew the metal in 13 of 15 that did (7 if every adsorbate crowds every other, and 4 in RPBE), though two of those were only a Cu precursor's own decomposition. The count stayed at 13 until more of nitrogen's steps were added, which made it 14, but that came after these results had been seen, so the gain is no test. It grew the metal in just 2 of 12 more that had been set aside as poorer tests. It grew a conducting nitride in 2 of 10 that did, and only from 450 °C. Of 28 that gave an oxide, another nitride or nothing, it wrongly grew the conductor in 11 (4 with that crowding), and nothing in 14. With O₂ or O₃ as the only co-reactant, all 12 processes of Co, Cu, Ni and W really gave oxides, but it gave the metal in 7. It was off by a mean 122 K (23% of the absolute temperature; +89 K with its sign) in 11 lowest reported temperatures of growth, most of all on the nitrides, against 79 K for guessing their median. In 11 temperatures of decomposition, many only bounds and none on Cu or Ni, it was off by 264 K (51%; +264 K), or 135 K (26%; +84 K) with graphite, against 66 K. Those figures count as 650 °C the 2 that didn't grow below that, and the 7 that didn't decompose (1 with graphite).", "Against the tabulated enthalpies of 26 whole reactions of 12 precursors (halides, carbonyls and RuO₄), for each molecule of precursor, the mean absolute error was 1.57 eV (47% of the mean size) in rev-vdW-DF2, 1.59 (47%) in r²SCAN+rVV10, 1.94 (57%) in optB88-vdW and 1.76 (52%) in RPBE. Every one was too far uphill in every method, so the methods' spread doesn't show this error. VASP repeated three of them in all but RPBE, and was a further 0.05 to 0.36 eV uphill (2% to 13% of the error). In rev-vdW-DF2, 93 differences between them of over 0.3 eV (5.1 on average) were 15% off, and 95% had the right sign. So rev-vdW-DF2 missed our pass mark (0.5 eV and 15%). For 3 that burn two precursors' ligands, the mean absolute error was 5.53 eV (8.9% of the mean size) in rev-vdW-DF2, 4.46 (7.1%) in r²SCAN+rVV10, 5.67 (9.1%) in optB88-vdW and 4.88 (7.8%) in RPBE. So rev-vdW-DF2 missed our pass mark (the same).", "Against 15 barriers of small molecules on Ru, Rh, Ir and NiAl, derived from measurements (three are those of functionals that match molecular beams, one of them RPBE), the mean absolute error was 0.41 eV (46% of the mean size) in rev-vdW-DF2, 0.50 (55%) in r²SCAN+rVV10, 0.35 (39%) in optB88-vdW and 0.16 (18%) in RPBE. On average rev-vdW-DF2 put the 7 from the gas 0.56 eV (77%) too low, the 5 splittings on the surface 0.29 eV (31%) too low and the 3 recombinations 0.28 eV (22%) too high. In rev-vdW-DF2, 29 differences between them of over 0.2 eV (0.87 on average) were 58% off, and 86% had the right sign. So rev-vdW-DF2 missed our pass mark (0.2 eV and 25%, with differences under 50% off and 85% right in sign). RPBE met it. Trends between faces are barely tested. No measured case had a halogen, a precursor or a large ligand, or was on Mo or a silicide.", "Against 9 binding energies of H, O and small molecules on Ru, Rh and Ir, derived from measurements, the mean absolute error was 0.33 eV (29% of the mean size) in rev-vdW-DF2, 0.49 (43%) in r²SCAN+rVV10, 0.33 (29%) in optB88-vdW and 0.29 (25%) in RPBE. In rev-vdW-DF2, all of them were too strong. RPBE's error is mostly that of NH₃ and two alkanes, which it binds too weakly or not at all. In rev-vdW-DF2, 7 differences between them of over 0.2 eV (0.61 on average) were 25% off, and 100% had the right sign. So rev-vdW-DF2 missed our pass mark (0.2 eV and 25%, with differences under 50% off and 85% right in sign). Trends between faces are barely tested. No measured case had a halogen, a precursor or a large ligand, or was on Mo or a compound."], "this_network": {"fragments": 68, "steps": {"with a saddle": 115, "with no saddle on their lowest proposed path": 2}, "layers": 16}, "how_steps_are_given": "Each functional's list is the reaction energy and the barrier (electronic, in eV), and log10 of the rate constant per second at 200, 300 and 400 °C. All are for the bare face, and count from reactants that lie apart, so crowding changes them. A rate is the constant times each reactant's coverage, and a landing's is for one site at its dose's pressure. The bonds and the prefactor are rev-vdW-DF2's, and the prefactor goes with the electronic barrier at 300 °C. The lists of fastest steps rank only scissions, chosen transfers and desorption, and not additions or most other reverse steps, which may be faster.", "cycle": {"simulation": "rev-vdW-DF2's at 75 °C", "outcome": "unlimited growth, with solid C favoured", "its last cycle's balance for each Ni atom, to two figures, without traces but with side reactions, which an endless supply of gas can make huge": "Ni(CO)4(g) → Ni(s) + 4 CO(g)", "route": "One closed route along that cycle's net flows, for one unit of Ni. Others run beside it, so its net reaction needn't be the balance. On balance this route takes up no (CH3)2NNH2.", "net": {"reaction": "Ni(CO)4(g) → Ni(s) + 4 CO(g)", "electronic energy, and free energy at 200, 300 and 400 °C with each gas at 1 bar, in eV": {"rev-vdW-DF2": [2.85, 0.69, 0.28, -0.12], "r²SCAN+rVV10": [2.96, 0.81, 0.4, 0.0], "optB88-vdW": [2.76, 0.6, 0.19, -0.21], "RPBE": [2.65, 0.5, 0.09, -0.31]}, "agreement": "The functionals agree on the sign at 300 °C, where they differ by up to 0.31 eV, or 129% of its mean size.", "by_other_methods": {"about": "Enthalpy at 298 K, partly from measurement. The gases and the solid's free atoms are in each method, in Gaussians, with rev-vdW-DF2's vibrations. The atoms condense by their elements' measured enthalpies of sublimation (CRC Handbook, 2000), and a compound forms from its elements in rev-vdW-DF2. It has no spin–orbit coupling, whose lowering of a heavy atom would put deposition further downhill. No rate or simulation uses it. Against the tabulated enthalpies of 12 reductions of gaseous halides and oxides by H₂, the mean absolute error was 0.46 eV (20% of the mean size) in ωB97M-V, 0.55 (23%) in ωB97M(2) and 0.35 (15%) in CCSD(T). So ωB97M-V missed our pass mark (0.5 eV and 15%). On the 26 reactions by which the slabs' methods were checked, the mean absolute error was 0.72 eV (21% of the mean size) in ωB97M-V, 0.85 (25%) in ωB97M(2) and 0.32 (9.4%) in CCSD(T). On the 3 that burn ligands, the mean absolute error was 1.68 eV (2.7% of the mean size) in ωB97M-V, 1.68 (2.7%) in ωB97M(2) and 0.32 (2.1%) in CCSD(T) (on the 1 that gave a value). No scored case had Rh or Ir. The double hybrid ωB97M(2) can break down on Ni and Co complexes: it gives 4.0 eV for Ni(CO)4 → Ni + 4 CO, over twice CCSD(T)'s 1.9. No scored case had Co.", "enthalpy_at_25_°C_eV": {"CCSD(T)": 1.86, "ωB97M-V": 0.74, "ωB97M(2)": 4.01}}}, "doses": [{"dose": "Ni(CO)4", "sum": "Ni(CO)4(g) → Ni(s) + 4 CO(g)", "steps": [{"step": "Ni(CO)4(g) → Ni(CO)4*", "rev-vdW-DF2": [-2.75, 0.0, 3.8, 3.7, 3.7], "r²SCAN+rVV10": [-3.07, 0.0, 3.8, 3.7, 3.7], "optB88-vdW": [-2.69, 0.0, 3.8, 3.7, 3.7], "RPBE": [-1.13, 0.0, 3.8, 3.7, 3.7]}, {"step": "Ni(CO)4* → Ni(CO)3* + CO*", "note": "Its lowest proposed path had no saddle. Any further barrier is the height of a pose on that path over the lowest one.", "rev-vdW-DF2": [-1.15, 0.0, 13.0, 13.1, 13.1], "r²SCAN+rVV10": [-1.12, 0.0, 13.0, 13.1, 13.1], "optB88-vdW": [-1.01, 0.0, 13.0, 12.9, 12.7], "RPBE": [-0.65, 0.03, 11.1, 11.1, 11.1], "log10_prefactor": 13.1}, {"step": "Ni(CO)3* → Ni(CO)2* + CO*", "note": "Its lowest proposed path had no saddle. Any further barrier is the height of a pose on that path over the lowest one.", "rev-vdW-DF2": [-0.18, 0.0, 13.0, 13.1, 13.1], "r²SCAN+rVV10": [0.09, 0.09, 11.8, 12.0, 12.2], "optB88-vdW": [-0.14, 0.0, 13.0, 13.1, 13.1], "RPBE": [-0.3, 0.0, 13.0, 13.1, 13.1], "log10_prefactor": 13.1}, {"step": "Ni(CO)2* → Ni(CO)* + CO*", "rev-vdW-DF2": [0.11, 0.24, 9.8, 10.3, 10.6], "r²SCAN+rVV10": [0.1, 0.2, 10.2, 10.6, 10.9], "optB88-vdW": [0.04, 0.17, 10.5, 10.8, 11.1], "RPBE": [0.01, 0.18, 10.4, 10.8, 11.0], "bonds_at_the_saddle": "Ni–O 3.23 Å", "log10_prefactor": 12.4}, {"step": "Ni(CO)* → Ni* + CO*", "rev-vdW-DF2": [-0.03, 0.09, 11.7, 11.9, 12.0], "r²SCAN+rVV10": [0.11, 0.16, 11.0, 11.3, 11.5], "optB88-vdW": [-0.06, 0.06, 12.0, 12.1, 12.2], "RPBE": [-0.14, 0.01, 12.6, 12.6, 12.6], "bonds_at_the_saddle": "Ni–C 2.98 Å", "log10_prefactor": 12.7}, {"step": "CO* → CO(g)", "times": "4", "rev-vdW-DF2": [2.01, 2.01, -4.7, -1.1, 1.4], "r²SCAN+rVV10": [2.03, 2.03, -4.9, -1.3, 1.2], "optB88-vdW": [1.93, 1.93, -3.9, -0.4, 2.0], "RPBE": [1.48, 1.48, 1.0, 3.6, 5.4], "log10_prefactor": 16.5}, {"step": "Ni* → Ni(s)", "reaction_energy_eV": {"rev-vdW-DF2": -1.17, "r²SCAN+rVV10": -1.26, "optB88-vdW": -1.11, "RPBE": -1.05}}]}]}, "competing_reactions": {"fastest_steps_of_each_reactant_and_ligand": {"Ni(CO)4*": [{"step": "Ni(CO)4* → Ni(CO)3* + CO*", "values": "as above"}, {"step": "Ni(CO)4* → Ni(CO)4(g)", "rev-vdW-DF2": [2.75, 2.75, -11.8, -6.8, -3.3], "r²SCAN+rVV10": [3.07, 3.07, -15.1, -9.6, -5.7], "optB88-vdW": [2.69, 2.69, -11.1, -6.2, -2.8], "RPBE": [1.13, 1.13, 5.5, 7.5, 8.9], "log10_prefactor": 17.4}], "(CH3)2NNH2*": [{"step": "(CH3)2NNH2* → CH3N(CH2)NH2* + H*", "rev-vdW-DF2": [-0.1, 0.77, 6.6, 7.7, 8.6], "r²SCAN+rVV10": [-0.17, 0.9, 5.2, 6.6, 7.6], "optB88-vdW": [-0.01, 0.85, 5.7, 7.0, 8.0], "RPBE": [0.12, 0.79, 6.3, 7.5, 8.4], "bonds_at_the_saddle": "C–H 1.57 Å", "log10_prefactor": 14.5}, {"step": "(CH3)2NNH2* → (CH3)2NNH2(g)", "rev-vdW-DF2": [1.42, 1.42, 3.5, 6.0, 7.6], "r²SCAN+rVV10": [1.64, 1.64, 1.2, 4.0, 6.0], "optB88-vdW": [1.47, 1.47, 3.0, 5.5, 7.3], "RPBE": [0.17, 0.17, 13.0, 13.1, 13.1], "log10_prefactor": 18.4}], "CO*": [{"step": "CO* → CO(g)", "values": "as above"}, {"step": "CO* → C* + O*", "rev-vdW-DF2": [1.17, 2.83, -17.4, -12.2, -8.6], "r²SCAN+rVV10": [1.05, 2.79, -17.0, -11.9, -8.3], "optB88-vdW": [1.19, 2.84, -17.6, -12.3, -8.7], "RPBE": [1.51, 3.11, -20.4, -14.7, -10.7], "bonds_at_the_saddle": "C–O 1.83 Å", "log10_prefactor": 12.7}]}, "the_precursor_alone": {"about": "One dose and purge of the precursor on the clean face at 400 °C, in rev-vdW-DF2's simulation.", "gases_given_off_less_taken_up_per_nm2": {"CO(g)": 620000, "Ni(CO)4(g)": -160000}, "left_on_each_nm2": {}, "one_of_its_routes": "Ni(CO)4(g) → Ni(s) + 4 CO(g)", "steps": [{"step": "Ni(CO)4(g) → Ni(CO)4*", "values": "as above"}, {"step": "Ni(CO)4* → Ni(CO)3* + CO*", "values": "as above"}, {"step": "Ni(CO)3* → Ni(CO)2* + CO*", "values": "as above"}, {"step": "Ni(CO)2* → Ni(CO)* + CO*", "values": "as above"}, {"step": "Ni(CO)* → Ni* + CO*", "values": "as above"}, {"step": "CO* → CO(g)", "times": "4", "values": "as above"}, {"step": "Ni* → Ni(s)", "values": "as above"}]}, "by_thermodynamics": {"about": "Each reactant's most favourable overall reaction by itself or with the film, whatever its rate, among the calculated solids and this network's gases, by rev-vdW-DF2's free energy at 300 °C.", "Ni(CO)4": {"reaction": "Ni(CO)4(g) → Ni(s) + 2 C(s) + 2 CO2(g)", "electronic energy, and free energy at 200, 300 and 400 °C with each gas at 1 bar, in eV": {"rev-vdW-DF2": [-2.22, -2.36, -2.4, -2.44], "r²SCAN+rVV10": [-2.35, -2.49, -2.53, -2.57], "optB88-vdW": [-2.1, -2.24, -2.28, -2.31], "RPBE": [-1.62, -1.76, -1.8, -1.84]}, "agreement": "The functionals agree on the sign at 300 °C, where they differ by up to 0.73 eV, or 32% of its mean size."}, "(CH3)2NNH2": {"reaction": "(CH3)2NNH2(g) → N2(g) + 2 CH4(g)", "electronic energy, and free energy at 200, 300 and 400 °C with each gas at 1 bar, in eV": {"rev-vdW-DF2": [-1.71, -3.26, -3.54, -3.81], "r²SCAN+rVV10": [-1.76, -3.32, -3.59, -3.87], "optB88-vdW": [-1.83, -3.38, -3.66, -3.94], "RPBE": [-2.3, -3.86, -4.13, -4.41]}, "agreement": "The functionals agree on the sign at 300 °C, where they differ by up to 0.59 eV, or 16% of its mean size."}}, "decomposition_in_the_gas": {"method": "Single points in Gaussian bases in our DFT code, on PBE0-D3(BJ) structures, for the single steps that a search with the learned potential OrbMol-v2 found likeliest. Saddles have transition-state theory's rates, and bonds that break without one a ceiling, from rejoining at every collision. The rates are for 10 Pa of the vapour in 100 Pa of N2, and are forward ones alone, so less is lost where the products rejoin. Surfaces, chains and routes of several steps aren't counted, and can be far faster. Against 5 measured rates of silanes' and aluminium alkyls' eliminations at high pressure, the rates were off by a mean factor of 18.1 in ωB97M-V, 19.8 in PBE0-D3(BJ) and 86.0 in r²SCAN-D4. As free-energy barriers, in ωB97M-V, 8 differences between them of over 0.2 eV (0.68 on average) were 29% off, and 100% had the right sign. So ωB97M-V missed our pass mark (tenfold, with differences under 50% off and 85% right in sign). No transition metal's rate was checked, nor the slowing at low pressure. These rates aren't in the simulation.", "Ni(CO)4": {"fastest_at_400_°C": "Ni(CO)4 → Ni(CO)3 + CO", "doubts": ["Some of these results are doubtful; see the notes after them."], "log10 of a ceiling on the calculated channels' forward rate per second at 200, 300 and 400 °C": {"ωB97M-V": [4.4, 5.4, 6.0], "PBE0-D3(BJ)": [3.4, 4.7, 5.5], "r²SCAN-D4": [1.8, 3.6, 4.7], "ωB97M(2)": [0.3, 2.5, 3.9], "CCSD(T)": [2.6, 4.2, 5.1]}, "notes_on_the_results": {"doubts": ["ωB97M-V's energy of Ni(CO)4 → Ni(CO)3 + CO is 29 kJ/mol below CCSD(T)'s 131 (both electronic), so the main value is unsure."]}}, "(CH3)2NNH2": {"fastest_at_400_°C": "(CH3)2NNH2 → N(CH3)2 + NH2", "log10 of a ceiling on the calculated channels' forward rate per second at 200, 300 and 400 °C": {"ωB97M-V": [-9.6, -4.9, -1.7], "PBE0-D3(BJ)": [-8.5, -4.0, -1.1], "r²SCAN-D4": [-6.3, -2.5, 0.1], "ωB97M(2)": [-10.2, -5.3, -2.0], "CCSD(T)": [-9.4, -4.7, -1.6]}}}}, "simulated_growth": {"about": "Simulated every 25 °C. Growth is the metal's atoms a nm² in the last cycle, and counts from 0.15. It's unlimited, as in chemical vapour deposition, if it's over 30 or if a dose of the precursor by itself still deposits over a quarter as much after 200 to 1,900 s of it, on the shared steps, which lack any traps or routes that this cycle's add. That deposit may then still be changing, by tenfold or more. What one reactant deposits otherwise is named at about that share, and etching is a net loss of the metal. Such rates assume an endless supply of gas. Self-limited growth needn't be saturated, since the cycle may clear the residues that stop a reactant by itself. A window is where growth is self-limited, the metal's share of the deposit is within 9 at.% of the film's, the precursor doesn't go on depositing with its residues, and no foreign solid is named. One is named only if it's favoured at the end of every dose (in unlimited growth, of the precursor's), among the elements and the incomplete set of compounds, nearly all binary, that were calculated. The face also has to hold over one atom a nm² of each of its foreign elements, even if only in whole ligands, so a solid may be favoured within a window too. Of several, the one that gains most for each of its atoms is named, though another may be more stable. All four functionals put every checked deposition from a halide, a carbonyl or RuO4 too far uphill, by about half of its enthalpy's mean size, so a lack of growth, or etching, may be false even where they agree.", "doubt": "With no Hubbard U, rev-vdW-DF2 forms NiO from its elements with a static energy of -1.50 eV, 40% less in size than r²SCAN+rVV10's -2.51, so it may miss an oxide. The precursor's carbon has no sink in the model's main runs, so any that stays shuts the face, and limits the growth by assumption. A lack of deposition by the precursor alone, or a window's upper end, is therefore no sign that it's stable. In the other limit, if its carbon can also become graphite with no barrier, which may be too easy, the precursor alone first goes on depositing at 75 °C in rev-vdW-DF2. Only bare C atoms and chains become graphite, so any other fragments can jam the face, and delay that by over 100 K. Near or below the simulated amounts of N*, DFT's layers rebuild the face or react, so their saturation is unsure, and a real face may go on reacting.", "rev-vdW-DF2": {"outcomes": {"50 °C": "no growth of Ni, with solid C favoured", "75 to 650 °C": "unlimited growth, with solid C favoured"}, "°C": [100, 150, 200, 250, 300, 350, 400], "Ni in a cycle": [3.4, 130, 1800, 18000, 92000, 160000, 160000], "Ni from the precursor alone, with no sink for its carbon": [3.4, 130, 2200, 22000, 120000, 160000, 160000], "Ni from the precursor alone, if its residues can form solids, and its carbon graphite, with no barrier": [3.4, 130, 2200, 22000, 120000, 160000, 160000], "C left in broken ligands by its first dose": [0, 0, 0, 0, 0, 0, 0], "at_50_°C_where_the_cycles_give_no_growth": {"left_on_each_nm2": {"CO*": 9.5}, "most_limiting_step": "CO* → CO(g), in the dose and purge of Ni(CO)4. Its barrier on the bare face is 2.01 eV. Made ten times faster both ways, it raises the growth a few cycles later from 0.029 to 0.2, the most of 3 tried that pile up no residue. Over the last 20 of 200 more cycles the mean growth is 0.2 with that haste, and 0.029 without."}}, "r²SCAN+rVV10": {"outcomes": {"50 °C": "no growth of Ni, with solid C favoured", "75 to 650 °C": "unlimited growth, with solid C favoured"}, "°C": [100, 150, 200, 250, 300, 350, 400], "Ni in a cycle": [1.1, 41, 680, 7200, 37000, 110000, 160000], "Ni from the precursor alone, with no sink for its carbon": [1.3, 44, 870, 9500, 64000, 160000, 160000], "Ni from the precursor alone, if its residues can form solids, and its carbon graphite, with no barrier": [1.3, 44, 870, 9500, 64000, 160000, 160000], "C left in broken ligands by its first dose": [0, 0, 0, 0, 0, 0, 0], "at_50_°C_where_the_cycles_give_no_growth": {"left_on_each_nm2": {"CO*": 9.5}, "most_limiting_step": "CO* → CO(g), in the dose and purge of Ni(CO)4. Its barrier on the bare face is 2.03 eV. Made ten times faster both ways, it raises the growth a few cycles later from 0.027 to 0.17, the most of 3 tried that pile up no residue. Over the last 20 of 200 more cycles the mean growth is 0.16 with that haste, and 0.027 without."}}, "optB88-vdW": {"outcomes": {"50 °C": "no growth of Ni, with solid C favoured", "75 to 650 °C": "unlimited growth, with solid C favoured"}, "°C": [100, 150, 200, 250, 300, 350, 400], "Ni in a cycle": [9.8, 240, 4200, 39000, 160000, 160000, 160000], "Ni from the precursor alone, with no sink for its carbon": [10, 350, 5400, 47000, 160000, 160000, 160000], "Ni from the precursor alone, if its residues can form solids, and its carbon graphite, with no barrier": [10, 350, 5400, 47000, 160000, 160000, 160000], "still_changing_in_the_last_cycle": "125 °C", "C left in broken ligands by its first dose": [0, 0, 0, 0, 0, 0, 0], "at_50_°C_where_the_cycles_give_no_growth": {"left_on_each_nm2": {"CO*": 9.5}, "most_limiting_step": "CO* → CO(g), in the dose and purge of Ni(CO)4. Its barrier on the bare face is 1.93 eV. Made ten times faster both ways, it raises the growth a few cycles later from 0.11 to 0.73, the most of 4 tried that pile up no residue. Over the last 20 of 200 more cycles the mean growth is 0.73 with that haste, and 0.11 without."}}, "RPBE": {"outcomes": {"50 °C": "unlimited growth", "75 to 400 °C": "unlimited growth, with solid C favoured", "425 to 650 °C": "unlimited growth"}, "°C": [100, 150, 200, 250, 300, 350, 400], "Ni in a cycle": [740, 12000, 80000, 170000, 170000, 160000, 160000], "Ni from the precursor alone, with no sink for its carbon": [740, 12000, 80000, 170000, 170000, 160000, 160000], "Ni from the precursor alone, if its residues can form solids, and its carbon graphite, with no barrier": [740, 12000, 80000, 170000, 170000, 160000, 160000], "C left in broken ligands by its first dose": [0, 0, 0, 0, 0, 0, 0]}, "rev-vdW-DF2, if every adsorbate crowds every other": {"50 °C": "no growth of Ni", "75 to 650 °C": "unlimited growth, with solid C favoured"}}, "one_simulated_cycle": {"about": "Cycle 100 of rev-vdW-DF2's simulation at 75 °C, on each nm². Only the largest amounts are given.", "doses": [{"dose": "Ni(CO)4", "gases_given_off_less_taken_up": {"CO(g)": 1.5, "Ni(CO)4(g)": -0.38}, "left_after_its_purge": {"CO*": 9.5}}, {"dose": "(CH3)2NNH2", "gases_given_off_less_taken_up": {}, "left_after_its_purge": {"CO*": 9.5}}]}, "simulated_window_up_to_400_°C": {"rev-vdW-DF2": "none", "r²SCAN+rVV10": "none", "optB88-vdW": "none", "RPBE": "none", "agreement": "No functional has one.", "rev-vdW-DF2, if every adsorbate crowds every other": "none"}}